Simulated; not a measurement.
{"formula": "KTiCl3", "space_group": "P1", "property": "electric field gradients and quadrupole couplings", "method": {"name": "r²SCAN+U+rVV10 (U = 1.4 eV on Ti)", "program": "dft", "known_error": "In our tests on 74 crystals, none a known magnet or with a U, 83 quadrupole couplings lay typically 10% from the measured ones, but small ones can be far off, and in four salts with nearly degenerate d orbitals Fe's Mössbauer splittings were mostly 1.6 to 3 times too large."}, "notes": ["The gradients are for atoms at rest. Vzz is the tensor's principal value of largest size. A coupling is the size of eQVzz/h, for the isotope's tabulated quadrupole moment Q (Stone, IAEA, INDC(NDS)-0833, 2021). A site's number counts its element's sites in the structure's order.", "The gradients are those of the magnetic state, whose order, uneven filling of the orbitals or slight distortion can give a site a gradient or an asymmetry that the structure's symmetry forbids. Where it makes a site's atoms differ, the largest is given. An NQR line leaves out the hyperfine field of that order, which would split it.", "The remaining notes are on the crystal's structure and ground state.", "In our tests on five chlorides and bromides, the gap in r²SCAN with a U was up to 1.5 eV too narrow.", "r²SCAN+U+rVV10 can choose the wrong magnetic order, or give one to a crystal that really has none.", "With a U, an order of the d orbitals can distort a crystal far more than it really does."], "caution": "Some of these results are doubtful; see the notes after them.", "values": {"sites": {"K1": {"Vzz_1e21_V_per_m2": -0.86, "asymmetry": 1.0, "isotope": "39K", "quadrupole_coupling_size_MHz": 1.26, "highest_NQR_line_MHz": 0.728}, "K2": {"Vzz_1e21_V_per_m2": -0.89, "asymmetry": 0.7, "isotope": "39K", "quadrupole_coupling_size_MHz": 1.3, "highest_NQR_line_MHz": 0.703}, "K3": {"Vzz_1e21_V_per_m2": -0.97, "asymmetry": 0.85, "isotope": "39K", "quadrupole_coupling_size_MHz": 1.41, "highest_NQR_line_MHz": 0.786}, "K4": {"Vzz_1e21_V_per_m2": 0.82, "asymmetry": 0.99, "isotope": "39K", "quadrupole_coupling_size_MHz": 1.2, "highest_NQR_line_MHz": 0.69}, "K5": {"Vzz_1e21_V_per_m2": 0.96, "asymmetry": 0.82, "isotope": "39K", "quadrupole_coupling_size_MHz": 1.4, "highest_NQR_line_MHz": 0.772}, "K6": {"Vzz_1e21_V_per_m2": 0.94, "asymmetry": 0.97, "isotope": "39K", "quadrupole_coupling_size_MHz": 1.37, "highest_NQR_line_MHz": 0.788}, "Ti1": {"Vzz_1e21_V_per_m2": 4.88, "asymmetry": 0.64, "isotope": "49Ti", "quadrupole_coupling_size_MHz": 29.1, "highest_NQR_line_MHz": 5.97}, "Ti2": {"Vzz_1e21_V_per_m2": 4.87, "asymmetry": 0.63, "isotope": "49Ti", "quadrupole_coupling_size_MHz": 29.1, "highest_NQR_line_MHz": 5.97}, "Ti3": {"Vzz_1e21_V_per_m2": 4.87, "asymmetry": 0.64, "isotope": "49Ti", "quadrupole_coupling_size_MHz": 29.1, "highest_NQR_line_MHz": 5.96}, "Ti4": {"Vzz_1e21_V_per_m2": 4.87, "asymmetry": 0.63, "isotope": "49Ti", "quadrupole_coupling_size_MHz": 29.1, "highest_NQR_line_MHz": 5.97}, "Ti5": {"Vzz_1e21_V_per_m2": 4.86, "asymmetry": 0.66, "isotope": "49Ti", "quadrupole_coupling_size_MHz": 29.0, "highest_NQR_line_MHz": 5.94}, "Ti6": {"Vzz_1e21_V_per_m2": 4.87, "asymmetry": 0.65, "isotope": "49Ti", "quadrupole_coupling_size_MHz": 29.1, "highest_NQR_line_MHz": 5.95}, "Cl1": {"Vzz_1e21_V_per_m2": -3.63, "asymmetry": 0.27, "Vzz_axis": "at 84° to its shortest bond (to Ti)", "isotope": "35Cl", "quadrupole_coupling_size_MHz": 7.17, "highest_NQR_line_MHz": 3.63}, "Cl2": {"Vzz_1e21_V_per_m2": -3.99, "asymmetry": 0.24, "Vzz_axis": "at 82° to its shortest bond (to Ti)", "isotope": "35Cl", "quadrupole_coupling_size_MHz": 7.88, "highest_NQR_line_MHz": 3.98}, "Cl3": {"Vzz_1e21_V_per_m2": -5.18, "asymmetry": 0.21, "Vzz_axis": "at 86° to its shortest bond (to Ti)", "isotope": "35Cl", "quadrupole_coupling_size_MHz": 10.2, "highest_NQR_line_MHz": 5.15}, "Cl4": {"Vzz_1e21_V_per_m2": -3.14, "asymmetry": 0.37, "Vzz_axis": "at 86° to its shortest bond (to Ti)", "isotope": "35Cl", "quadrupole_coupling_size_MHz": 6.21, "highest_NQR_line_MHz": 3.18}, "Cl5": {"Vzz_1e21_V_per_m2": -3.06, "asymmetry": 0.38, "Vzz_axis": "at 84° to its shortest bond (to Ti)", "isotope": "35Cl", "quadrupole_coupling_size_MHz": 6.04, "highest_NQR_line_MHz": 3.09}, "Cl6": {"Vzz_1e21_V_per_m2": -4.49, "asymmetry": 0.29, "Vzz_axis": "at 87° to its shortest bond (to Ti)", "isotope": "35Cl", "quadrupole_coupling_size_MHz": 8.87, "highest_NQR_line_MHz": 4.5}, "Cl7": {"Vzz_1e21_V_per_m2": -5.04, "asymmetry": 0.44, "Vzz_axis": "at 87° to its shortest bond (to Ti)", "isotope": "35Cl", "quadrupole_coupling_size_MHz": 9.95, "highest_NQR_line_MHz": 5.13}, "Cl8": {"Vzz_1e21_V_per_m2": -3.14, "asymmetry": 0.59, "Vzz_axis": "at 84° to its shortest bond (to Ti)", "isotope": "35Cl", "quadrupole_coupling_size_MHz": 6.2, "highest_NQR_line_MHz": 3.27}, "Cl9": {"Vzz_1e21_V_per_m2": -3.02, "asymmetry": 0.65, "Vzz_axis": "at 83° to its shortest bond (to Ti)", "isotope": "35Cl", "quadrupole_coupling_size_MHz": 5.97, "highest_NQR_line_MHz": 3.19}, "Cl10": {"Vzz_1e21_V_per_m2": -2.86, "asymmetry": 0.63, "Vzz_axis": "at 85° to its shortest bond (to Ti)", "isotope": "35Cl", "quadrupole_coupling_size_MHz": 5.66, "highest_NQR_line_MHz": 3.01}, "Cl11": {"Vzz_1e21_V_per_m2": -2.8, "asymmetry": 0.54, "Vzz_axis": "at 84° to its shortest bond (to Ti)", "isotope": "35Cl", "quadrupole_coupling_size_MHz": 5.53, "highest_NQR_line_MHz": 2.9}, "Cl12": {"Vzz_1e21_V_per_m2": -4.77, "asymmetry": 0.41, "Vzz_axis": "at 87° to its shortest bond (to Ti)", "isotope": "35Cl", "quadrupole_coupling_size_MHz": 9.42, "highest_NQR_line_MHz": 4.84}, "Cl13": {"Vzz_1e21_V_per_m2": -3.79, "asymmetry": 0.4, "Vzz_axis": "at 81° to its shortest bond (to Ti)", "isotope": "35Cl", "quadrupole_coupling_size_MHz": 7.48, "highest_NQR_line_MHz": 3.84}, "Cl14": {"Vzz_1e21_V_per_m2": -3.41, "asymmetry": 0.44, "Vzz_axis": "at 82° to its shortest bond (to Ti)", "isotope": "35Cl", "quadrupole_coupling_size_MHz": 6.73, "highest_NQR_line_MHz": 3.47}, "Cl15": {"Vzz_1e21_V_per_m2": -5.48, "asymmetry": 0.31, "Vzz_axis": "at 86° to its shortest bond (to Ti)", "isotope": "35Cl", "quadrupole_coupling_size_MHz": 10.8, "highest_NQR_line_MHz": 5.5}, "Cl16": {"Vzz_1e21_V_per_m2": -4.83, "asymmetry": 0.3, "Vzz_axis": "at 88° to its shortest bond (to Ti)", "isotope": "35Cl", "quadrupole_coupling_size_MHz": 9.54, "highest_NQR_line_MHz": 4.84}, "Cl17": {"Vzz_1e21_V_per_m2": -3.43, "asymmetry": 0.37, "Vzz_axis": "at 85° to its shortest bond (to Ti)", "isotope": "35Cl", "quadrupole_coupling_size_MHz": 6.78, "highest_NQR_line_MHz": 3.46}, "Cl18": {"Vzz_1e21_V_per_m2": -3.32, "asymmetry": 0.38, "Vzz_axis": "at 85° to its shortest bond (to Ti)", "isotope": "35Cl", "quadrupole_coupling_size_MHz": 6.57, "highest_NQR_line_MHz": 3.36}}}, "structure": {"cell": {"a": 6.321, "b": 11.806, "c": 11.939, "alpha": 60.59, "beta": 89.99, "gamma": 89.98}, "sites": [["K", "1a", 0, 0, 0], ["K", "1a", 0.0004, 0.3388, 0.3195], ["K", "1a", 0.0103, 0.6608, 0.6597], ["K", "1a", 0.4973, 0.3238, 0.6746], ["K", "1a", 0.4965, 0.6643, 0.9899], ["K", "1a", 0.5065, 0.0061, 0.3323], ["Ti", "1a", 0.1582, 0.3316, 0.9967], ["Ti", "1a", 0.3642, 0.9998, 0.6623], ["Ti", "1a", 0.3716, 0.6654, 0.3292], ["Ti", "1a", 0.6447, 0.3322, 0.9959], ["Ti", "1a", 0.8502, 0.9989, 0.6634], ["Ti", "1a", 0.8572, 0.6645, 0.3303], ["Cl", "1a", 0.1079, 0.0328, 0.484], ["Cl", "1a", 0.1077, 0.1441, 0.7], ["Cl", "1a", 0.1091, 0.8176, 0.8087], ["Cl", "1a", 0.1146, 0.6912, 0.1525], ["Cl", "1a", 0.1153, 0.8169, 0.3577], ["Cl", "1a", 0.1165, 0.4848, 0.4802], ["Cl", "1a", 0.3999, 0.506, 0.833], ["Cl", "1a", 0.4005, 0.1677, 0.9835], ["Cl", "1a", 0.4008, 0.3239, 0.1692], ["Cl", "1a", 0.6071, 0.9754, 0.8428], ["Cl", "1a", 0.608, 0.8439, 0.6343], ["Cl", "1a", 0.609, 0.1814, 0.5091], ["Cl", "1a", 0.6152, 0.5207, 0.2862], ["Cl", "1a", 0.6146, 0.6279, 0.5135], ["Cl", "1a", 0.6158, 0.8503, 0.1843], ["Cl", "1a", 0.8998, 0.1598, 0.1578], ["Cl", "1a", 0.9002, 0.4937, 0.0071], ["Cl", "1a", 0.9007, 0.3407, 0.8264]], "relaxed_in": "r²SCAN+U+rVV10 (U = 1.4 eV on Ti)", "starting_structure": "a calculated one from the Materials Project"}, "ground_state": {"method": "r²SCAN+U+rVV10", "program": "dft", "energy_above_hull_meV_per_atom": 10, "magnetic_order": "antiferromagnetic", "kind_of_order_is_decided_in_this_method": false}, "notes_on_the_results": {"notes": ["By Löwdin's projections, Cl15's p orbital along the axis of Vzz holds 1.94 electrons, and the two across it 1.84 each on average; Cl3's p orbital along the axis of Vzz holds 1.94 electrons, and the two across it 1.85 each on average; Cl7's p orbital along the axis of Vzz holds 1.94 electrons, and the two across it 1.84 each on average. These counts move charge from anions to cations, so they compare only between sites with like neighbours, and to about 0.03 electron. In our tests an imbalance of under 0.2 electron followed the gradient poorly.", "Where the asymmetry is near 1, Vzz's sign and axis say little.", "The remaining notes are on the crystal's structure and ground state.", "The crystal's relaxation began in space group P6_3 with 30 atoms in the primitive cell, and didn't keep that symmetry.", "Started from a learned potential's guess instead, DFT relaxes the crystal into another form, with space group P1 and 25.73 Å³ per atom, which is 6 meV per atom lower.", "The crystal lies 10 meV per atom above another structure of this formula, one from our own calculations in space group Pnma.", "The electrons with a U may settle in several states, and this is the lowest that a search found in this cell."]}, "run_times": {"this_property": ["r²SCAN+U+rVV10 single point with electric field gradients (60 atoms, 36 k-points, spin-polarised): 14 min on 16 vCPUs (AMD EPYC).", "r²SCAN+U+rVV10 single point (60 atoms, 36 k-points, spin-polarised): 20 min on 16 vCPUs (AMD EPYC).", "Together these used 8.9 vCPU-hours."]}}